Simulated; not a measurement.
{"material": "amorphous Si₈₁La₁₉ oxide", "family": "silicate glasses and oxynitrides", "design": {"base": "Si", "second": "La", "second_percent": 19, "third": null, "third_percent": 0, "fourth": null, "fourth_percent": 0, "nitrogen": 0}, "nominal_atomic_percent": {"La": 6.54, "O": 65.58, "Si": 27.88}, "method": "One cell of this glass, which learned potentials quenched from the melt and DFT then relaxed. One cell's values scatter about the glass's. Springs kept the hot anions from pairing. So fast a quench leaves more disorder than a real glass has, and the composition may really crystallise or unmix. VASP then calculated the cells in r²SCAN+rVV10 at one k-point, without spin. A cell counts as relaxed if no force is over 0.15 eV/Å. A learned potential proposes how the ions follow a strain or a field, and directions in which it slides are pinned. That can leave one cell's modulus a fifth too high. The moduli are Voigt's averages, an upper bound. Neighbours are counted within 1.32 times the cation's usual distance to its three nearest anions, and their means are over the cations. The mean bond length averages each kind of bond's median. The formation energy is from the elements' crystals and molecules, whose runs had their own cutoff and k-meshes, with no correction. The electrons' responses are plain r²SCAN's. The spectrum is of independent electrons on a finer mesh, with the empty bands raised by HSE06's shift. Tauc's line is fitted where α is 30,000 to 200,000 per cm, and no gap is given where it ends well below the cells' lowest transitions. The index is at 633 nm, from ε∞ in a finite field, with that spectrum's dispersion.", "check_against_measurements": {"summary": "Against measurements on dense films and bulk glasses of oxides and oxynitrides, this method's mean error, and its root-mean-square error in a change, were: density 1% low and 5% (45 cases); Young's modulus 18% low and 21% (29 cases); index 1% high and 3% (34 cases); dielectric constant κ 3% low and 37% (76 cases); Tauc gap 13% low and 23% (31 cases, and 1 with no value). Over amorphous materials of all sorts, they were 1% high and 2% for 50 bond lengths, and 1% high and 13% for 53 coordination numbers. No formation energy or thermal conductivity was compared.", "properties": {"density": {"bar": "met", "least_change_taken_as_resolved": "12%"}, "Young's modulus": {"bar": "missed, with an error in a change of 21% (23% among films), against a bar of 11% and 64% for predicting no change", "least_change_taken_as_resolved": "26%"}, "refractive index": {"bar": "missed, with an error in a change of 4.1% among films, against a bar of 3.5% and 19% for predicting no change", "least_change_taken_as_resolved": "7%"}, "dielectric constant κ": {"bar": "missed, with an error in a change of 37% (45% among films), against a bar of 15% and 90% for predicting no change", "least_change_taken_as_resolved": "45%"}, "Tauc gap": {"bar": "missed, with an error in a change of 23%, against a bar of 9% and 39% for predicting no change", "least_change_taken_as_resolved": "26%"}, "mean bond length": {"bar": "missed, with an error in a change of 2.7% among films, against a bar of 2% and 22% for predicting no change", "least_change_taken_as_resolved": "4%"}, "mean coordination number": {"bar": "missed, with an error in a change of 13% (15% among films), against a bar of 10% and 69% for predicting no change", "least_change_taken_as_resolved": "17%"}}}, "atoms_in_the_cell": {"La": 6, "O": 63, "Si": 27}, "density_g_per_cm3": 3.245, "youngs_modulus_gpa": 67.088, "mean_coordination": 4.485, "mean_bond_length_angstrom": 1.857, "formation_energy_ev_per_atom": -3.128, "static_dielectric_constant": 6.831, "refractive_index": 1.614, "tauc_gap_ev": 6.583, "bulk_modulus_gpa": 37.82, "shear_modulus_gpa": 27.852, "electronic_dielectric_constant": 2.574, "hse06_gap_between_levels_at_gamma_ev": 6.0, "failures": [], "structure_from_the_learned_potential": {"cubic_cell_side_angstrom": 11.033, "positions_angstrom": {"La": [[8.3, 8.094, 3.666], [9.462, 4.667, 6.752], [2.709, 6.4, 6.574], [5.495, 10.072, 9.466], [3.924, 5.633, 3.117], [6.222, 10.956, 2.088]], "O": [[8.052, 8.681, 10.01], [2.188, 6.959, 4.282], [2.361, 8.594, 0.11], [8.019, 2.823, 9.939], [10.215, 9.668, 0.159], [4.556, 3.141, 9.873], [6.825, 4.999, 10.82], [9.963, 9.66, 3.25], [6.461, 3.267, 5.072], [4.735, 6.869, 7.508], [8.119, 9.611, 5.366], [6.889, 0.493, 10.746], [7.656, 10.124, 7.937], [9.304, 5.669, 4.548], [2.707, 3.816, 3.325], [2.924, 2.111, 0.686], [5.446, 0.948, 4.035], [1.207, 8.598, 7.215], [9.228, 3.677, 2.796], [7.844, 9.287, 1.529], [5.703, 9.916, 6.288], [2.157, 10.801, 1.69], [3.786, 8.715, 5.108], [7.264, 1.029, 6.094], [2.479, 4.584, 10.895], [0.356, 2.289, 7.12], [6.868, 3.2, 1.746], [2.359, 6.667, 9.244], [1.919, 0.096, 6.974], [0.605, 10.403, 9.103], [8.761, 1.57, 1.148], [6.203, 5.766, 2.356], [4.615, 4.207, 1.147], [2.669, 2.444, 8.349], [1.996, 4.305, 6.552], [4.486, 5.087, 5.301], [10.97, 6.356, 6.933], [8.653, 5.054, 8.748], [7.858, 1.596, 3.572], [0.859, 4.354, 8.862], [0.379, 6.174, 10.782], [4.807, 0.899, 8.449], [6.732, 5.239, 6.658], [0.236, 3.903, 4.288], [9.334, 4.705, 0.248], [1.441, 9.604, 4.253], [5.986, 9.163, 3.586], [10.771, 5.663, 2.272], [4.478, 10.179, 0.717], [3.02, 9.312, 8.741], [6.182, 7.475, 5.403], [0.975, 2.028, 2.496], [4.705, 7.932, 10.082], [9.408, 0.652, 9.786], [7.357, 7.51, 7.755], [0.567, 1.004, 0.1], [9.783, 8.491, 8.01], [3.233, 8.58, 2.534], [4.953, 3.324, 7.275], [9.319, 7.305, 0.901], [10.435, 8.445, 5.399], [1.755, 1.841, 4.966], [10.8, 0.126, 5.47]], "Si": [[10.734, 10.939, 10.33], [8.24, 2.556, 2.321], [8.867, 8.8, 0.41], [6.656, 1.694, 4.722], [5.574, 4.192, 6.066], [2.572, 8.501, 4.021], [3.619, 3.447, 0.105], [1.481, 2.928, 3.778], [1.694, 9.934, 8.027], [10.87, 9.797, 4.525], [5.402, 8.9, 5.049], [10.148, 4.789, 3.501], [1.516, 3.349, 7.705], [0.931, 1.068, 6.111], [1.501, 5.419, 9.931], [1.662, 1.246, 1.264], [8.216, 1.379, 10.628], [7.256, 10.466, 6.361], [8.194, 4.426, 10.134], [4.304, 2.389, 8.438], [6.226, 4.627, 1.25], [10.2, 5.952, 0.781], [3.083, 9.556, 1.224], [3.165, 8.019, 9.835], [10.786, 7.932, 6.878], [8.254, 8.665, 8.409], [6.185, 6.78, 6.904]]}}, "structure_relaxed_by_dft": {"cubic_cell_side_angstrom": 10.998, "positions_angstrom": {"La": [[8.235, 8.034, 3.633], [9.491, 4.612, 6.747], [2.696, 6.37, 6.551], [5.487, 10.003, 9.441], [3.932, 5.644, 3.096], [6.162, 10.927, 2.071]], "O": [[8.034, 8.658, 9.987], [2.161, 6.929, 4.256], [2.305, 8.56, 0.105], [7.974, 2.841, 9.877], [10.179, 9.673, 0.159], [4.573, 3.129, 9.844], [6.806, 5.032, 10.768], [9.916, 9.603, 3.212], [6.442, 3.266, 5.033], [4.709, 6.856, 7.513], [8.092, 9.581, 5.339], [6.871, 0.5, 10.708], [7.652, 10.103, 7.915], [9.271, 5.646, 4.573], [2.721, 3.813, 3.302], [2.944, 2.106, 0.7], [5.398, 0.952, 4.014], [1.223, 8.568, 7.177], [9.211, 3.655, 2.828], [7.792, 9.266, 1.527], [5.683, 9.884, 6.284], [2.109, 10.777, 1.685], [3.762, 8.67, 5.099], [7.237, 1.036, 6.066], [2.476, 4.562, 10.853], [0.355, 2.257, 7.098], [6.875, 3.217, 1.719], [2.332, 6.635, 9.201], [1.946, 0.088, 6.929], [0.616, 10.374, 9.06], [8.769, 1.593, 1.11], [6.223, 5.783, 2.356], [4.623, 4.219, 1.143], [2.658, 2.408, 8.374], [2.017, 4.255, 6.557], [4.472, 5.082, 5.285], [10.966, 6.323, 6.922], [8.664, 5.087, 8.723], [7.815, 1.573, 3.532], [0.829, 4.314, 8.843], [0.377, 6.154, 10.762], [4.795, 0.861, 8.43], [6.7, 5.205, 6.673], [0.253, 3.9, 4.308], [9.296, 4.688, 0.269], [1.421, 9.579, 4.241], [5.949, 9.13, 3.577], [10.733, 5.655, 2.291], [4.421, 10.159, 0.691], [3.029, 9.268, 8.721], [6.16, 7.439, 5.4], [0.956, 2.061, 2.472], [4.672, 7.865, 10.117], [9.382, 0.676, 9.71], [7.327, 7.498, 7.747], [0.577, 1.043, 0.061], [9.772, 8.451, 7.996], [3.213, 8.561, 2.522], [4.929, 3.275, 7.236], [9.293, 7.297, 0.92], [10.391, 8.403, 5.379], [1.764, 1.823, 4.932], [10.751, 0.12, 5.45]], "Si": [[10.705, 10.931, 10.274], [8.233, 2.548, 2.3], [8.84, 8.793, 0.423], [6.621, 1.69, 4.69], [5.553, 4.169, 6.047], [2.546, 8.473, 4.009], [3.63, 3.444, 0.107], [1.492, 2.931, 3.765], [1.713, 9.902, 7.992], [10.808, 9.757, 4.498], [5.378, 8.864, 5.046], [10.123, 4.776, 3.522], [1.516, 3.304, 7.704], [0.937, 1.048, 6.073], [1.481, 5.389, 9.896], [1.648, 1.268, 1.249], [8.194, 1.396, 10.567], [7.238, 10.438, 6.342], [8.172, 4.44, 10.091], [4.3, 2.356, 8.422], [6.232, 4.647, 1.238], [10.164, 5.939, 0.797], [3.03, 9.532, 1.21], [3.14, 7.973, 9.814], [10.767, 7.898, 6.855], [8.244, 8.642, 8.388], [6.161, 6.749, 6.907]]}}, "run_times": ["melt and quench on the learned potential PET-MAD-S 1.6 (with VASP's single points, to correct its pressure), 6 runs (96 to 104 atoms): 3,174 to 5,737 s each on 4 vCPUs (AMD EPYC, Intel Xeon).", "r²SCAN+rVV10 relaxation in VASP, 6 runs (96 to 104 atoms): 253 to 920 s each on 16 vCPUs (AMD EPYC).", "r²SCAN response to a field in VASP, 4 runs (96 to 104 atoms): 1,295 to 2,227 s each on 16 vCPUs (AMD EPYC).", "r²SCAN response to a field in VASP (again, by damped steps, as the Born charges had missed their sum rule), 2 runs (99 atoms): 2,414 to 3,061 s each on 16 vCPUs (AMD EPYC).", "r²SCAN+rVV10 force constants in VASP, 4 runs (96 to 104 atoms): 592 to 886 s each on 16 vCPUs (AMD EPYC).", "r²SCAN+rVV10 elastic constants in VASP, 6 runs (96 to 104 atoms): 725 to 1,534 s each on 16 vCPUs (AMD EPYC, Intel Xeon).", "HSE06 levels in VASP, 4 runs (96 to 104 atoms): 158 to 246 s each on 16 vCPUs (AMD EPYC, Intel Xeon).", "r²SCAN optical spectrum in VASP, 4 runs (96 to 104 atoms): 501 to 967 s each on 16 vCPUs (AMD EPYC)."]}